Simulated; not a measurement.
{"formula": "MnZrF6", "space_group": "Fm-3m", "property": "magnetocrystalline anisotropy and orbital moments", "method": {"name": "r²SCAN with spin–orbit coupling, in the projected form, by second variation", "program": "dft", "known_error": "On insulators with first-row d³ or high-spin d⁵ ions in our tests, it missed the measured anisotropy by up to 0.35 meV per magnetic atom. On eight of those in the DFT code, second variation missed by up to 0.13 meV, which was half of that crystal's measured value, and gave the wrong sign for one with a tiny anisotropy. r²SCAN has no unique form for spins that can tilt. On 60 random magnets with small cells, in the DFT code but with older PAW data and coarser k-meshes, the spin–orbit part in its multicollinear form, which we trust less, differed from the projected form's by a median of 21%, and had the other sign for 6. In the projected form, second variation came within 10% of self-consistent runs for 56 of the 58 of those that had both."}, "notes": ["In the calculated order, spins are opposed in half of the Mn–Mn pairs at 5.83 Å and in all at 8.25 Å. The real crystal's pattern can be another.", "Spin–orbit coupling is added to the collinear state by second variation. In r²SCAN the spin moments within atomic spheres are Mn ±4.27 μB. This calculation leaves out the U, so its moments and gap differ from the ground state's. Without spin–orbit coupling, and on a rough k-mesh, the gap is about 3.8 eV.", "The anisotropy is for 0 K, and includes the dipolar energy.", "The remaining notes are on the crystal's structure and ground state.", "In our tests on five chlorides and bromides, the gap in r²SCAN with a U was up to 1.5 eV too narrow. We have tested no fluoride, whose gap may be several eV too narrow.", "r²SCAN+U can choose the wrong magnetic order, or give one to a crystal that really has none."], "structure": {"cell": {"a": 8.249}, "sites": [["Mn", "4a", 0, 0, 0], ["Zr", "4b", 0.5, 0.5, 0.5], ["F", "24e", 0.2559, 0, 0]], "relaxed_in": "r²SCAN+U (U = 1.7 eV on Mn)", "starting_structure": "a calculated one from the Materials Project"}, "values": {"anisotropy_constant_MJ_per_m3": -0.058, "anisotropy_energy_meV_per_magnetic_atom": -0.051, "easy_plane_at_right_angles_to": "[1 1 −1]", "direction_is_clear_of_the_known_error": false}, "ground_state": {"method": "r²SCAN+U", "program": "dft", "energy_above_hull_meV_per_atom": 17, "magnetic_order": "antiferromagnetic"}, "notes_on_the_results": {"notes": ["The spins come out lying in the plane at right angles to [1 1 −1]. Along [1 1 −1] they cost 0.051 meV per magnetic atom more, so K = −0.058 MJ/m³. In our tests on insulators semilocal functionals have missed by as much as this K, so which direction is easiest is in some doubt. The order has less symmetry than the crystal, and this is for the domain whose spins are reversed by the shortest step along [110] and kept by that along [011].", "In meV per magnetic atom, the energy along [1 −1 0] less that along [1 1 −1] is made of +0.000 from spin–orbit coupling in second variation and −0.051 from the dipolar fields between the atoms (without a sample's shape). Half the change in each element's spin–orbit energy is Mn +0.000, Zr +0.000, F +0.000. That splits what two elements cause together equally between them, and would add up to the first part if second order were exact.", "Orbital moments projected on orthogonalised (Löwdin) atomic orbitals are all under 0.002 μB.", "The dipolar part is summed over the spin density of the run without spin–orbit coupling. It leaves out each atom's field on itself, taking an atom to be all the points that lie nearest to it.", "In its projected form, r²SCAN sees the spin density only along the direction that is being tested, so a tilt of the spins away from that direction has no exchange field.", "By the DFT code's own check, second variation's spin–orbit part may be off even in sign, through terms of higher order in the coupling or too coarse a k-mesh.", "The finest k-mesh has 256 points, with a smearing of 0.05 eV. The directions are compared by their free energies at that smearing. The PAW data and the cutoff, of 627 eV, are the defaults of the DFT code.", "The remaining notes are on the crystal's structure and ground state.", "The crystal lies 17 meV per atom above another structure of this formula, one from our own calculations in space group C2/m."]}, "run_times": {"this_property": ["r²SCAN single point (16 atoms, 32 k-points, spin-polarised): 14 s on 4 vCPUs (Intel Xeon).", "NumPy and SciPy, dipolar sum over the spin density: 17 s on 4 vCPUs (Intel Xeon).", "r²SCAN single point with force-theorem magnetic anisotropy, continued from the converged state, 2 runs (16 atoms, 32 k-points, spin-polarised): 48 s and 98 s (256-point k-mesh for the non-self-consistent bands) on 4 vCPUs (Intel Xeon).", "Together these used 12 vCPU-minutes."]}}